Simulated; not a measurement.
{"formula": "Ca2ZrPt3Ge4", "space_group": "P-4m2", "property": "orbital make-up of the electronic states", "method": {"name": "r²SCAN, with Löwdin's projections of the states", "program": "our DFT code", "known_error": "In our tests on 61 crystals, our DFT code and VASP agreed within 0.05 eV on a centre and 1 point on a share nine times in ten, but another choice of orbitals often changes a share by 10 to 60% of itself, and typically moves a centre by 0.1 eV, or by 0.3 for an early metal's d and 0.7 for a metal's p."}, "notes": ["Our DFT code projects the states on free atoms' orbitals, made orthogonal by Löwdin's method, and our own script averages over energy, so counts and shares are approximate.", "A shell's centre is the mean energy of the middle 80% of its filled states, over all its element's atoms, and its marks are the means around their 10% and 90% points. Its count includes its share of the bonds, so a formally empty shell has one too.", "Energies are from the Fermi level, and states are counted down to −12 eV, or −17 for Zr 4d, Ge 4s and Ge 4p. A shell may have gaps between its marks, so its centre is a mean and needn't be a level. Weight in a distant band can pull a mark far out, and the centre too.", "Densities of states are of both spins, and are converged to about 5%, except beside narrow peaks and in dips. Those at the Fermi level are averaged over about 0.1 eV, so beside a steep edge they take in its tail.", "The rest of the states lies in shells that aren't named, such as most elements' outer s, or in no orbital, as between the atoms. Most metals' empty p shells aren't projected on, so their neighbours' counts and shares take in part of that weight.", "The empty d shell of Ca is projected on for the shares, and not for the counts.", "The d shell of Ca is wide enough to take in part of the neighbours' states, so its weight at the Fermi level can be too high.", "These states are calculated without spin–orbit coupling, which would split Pt 5d."], "structure": {"cell": {"a": 4.212, "c": 11.099}, "sites": [["Ca", "2g", 0, 0.5, 0.2582], ["Zr", "1a", 0, 0, 0], ["Pt", "1b", 0.5, 0.5, 0], ["Pt", "2g", 0, 0.5, 0.6221], ["Ge", "1c", 0.5, 0.5, 0.5], ["Ge", "1d", 0, 0, 0.5], ["Ge", "2g", 0, 0.5, 0.8476]], "relaxed_in": "r²SCAN", "starting_structure": "a calculated one from the Alexandria database"}, "values": {"filled_shells": {"Zr 4d": {"electrons_per_atom": 3.1, "centre_eV": -2.13, "lower_mark_eV": -6.2, "upper_mark_eV": -0.4}, "Pt 5d": {"electrons_per_atom": 9.0, "centre_eV": -3.79, "lower_mark_eV": -5.6, "upper_mark_eV": -1.8}, "Ge 4s": {"electrons_per_atom": 1.5, "centre_eV": -8.78, "lower_mark_eV": -11.2, "upper_mark_eV": -2.6}, "Ge 4p": {"electrons_per_atom": 3.1, "centre_eV": -3.23, "lower_mark_eV": -6.5, "upper_mark_eV": -0.6}}, "states_at_the_fermi_level_per_eV_per_atom": 0.37, "mean_states_per_eV_per_atom_in_ranges_from_the_fermi_level": {"−1.5 to 0 eV": 0.59, "−0.3 to 0 eV": 0.45, "0 to 0.3 eV": 0.34, "0 to 1.5 eV": 0.38}, "shares_at_the_fermi_level_percent": {"Ge 4p": 34, "Pt 5d": 23, "Zr 4d": 19, "Ca 3d": 10, "Ge 4s": 5, "the rest": 8}, "states_at_the_fermi_level_per_eV_per_atom_of_its_element": {"Ca 3d": 0.19, "Zr 4d": 0.71, "Pt 5d": 0.29, "Ge 4s": 0.051, "Ge 4p": 0.32}}, "ground_state": {"method": "r²SCAN", "program": "our DFT code", "energy_above_hull_meV_per_atom": 110, "magnetic_order": "none"}, "notes_on_the_results": {"notes": ["Within 1.5 eV of the Fermi level the density of states, per eV and atom and averaged over about 0.1 eV, is highest (0.74) at −1.20 eV. Within 1.5 eV of the Fermi level it is lowest (0.32) at +0.80 eV."]}, "run_times": {"this_property": ["Our DFT code, r²SCAN single point with density of states, 2 runs (10 atoms, 324 k-points, 1,536-point k-mesh for the density of states): 38 to 60 s each on 16 vCPUs (Intel Xeon).", "Of these, the runs added for the analysis of the shells (methods run: r²SCAN) used 16 vCPU-minutes.", "Of these, the runs added for the analysis of the Fermi level (methods run: r²SCAN) used 10 vCPU-minutes.", "A calculation may also rest on runs that weren't added for it."]}}